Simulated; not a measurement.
{"series": "one dangling bond's passivants (at H106, a dangling bond on Si, backed by two Si and one Ge (a centre of the Pb family)) in a stack of SiO₂ on strained Si₀.₅Ge₀.₅(001), by the passivant", "what_changes": "the passivant", "about": "These values are gathered from the members' own records, and the series may have further members that aren't given here. A pair of members is compared in the methods that have both. The methods disagree on it if two put it in opposite orders, each by more than any stated margin, and it's otherwise too close to tell if one is within that margin. Signs are counted likewise. A percentage is null where the mean size is within the margin. Agreement between methods doesn't show that they're right.", "quantities": [{"quantity": "the energy that passivation takes up, in eV, with atoms exchanged with their elements and the Fermi level at mid-gap in Si₀.₅Ge₀.₅", "methods_and_checks": ["Plane-wave PAW DFT, with waves that fade out about a cutoff of 510 eV and end at 561, the one k-point (¼, ¼, ¼) and 0.01 eV of Gaussian smearing. The meta-GGA r²SCAN and the screened hybrid HSE06 each relaxed all the atoms, at a fixed lattice. The learned potential PET-MAD proposed the forms. Each defect is in its lowest held charge, and a group such as OH is whole unless a note says otherwise. A layer's band edges are calculated apart, in the same functional on a k-mesh, and lined up by the potential at its inner atoms. They are the bulk material's, and lack a thin layer's confinement, though a monolayer's are those of the lone sheet. A crystal's have r²SCAN's shift from spin–orbit coupling, which nothing else has, and a glass's lie in the tails of its bands. Against 10 measured activation energies of H₂'s reaction with dangling bonds and of the H's loss, with zero-point terms, HSE06 was 0.35 eV off on average (16% of their size). That missed our marks, but beat predicting no change between like cases. The others' mean misses were: HISS 0.36 eV (17%), r²SCAN 0.39 eV (18%). At the Si and Ge of a channel, its barriers counted from H₂ in the gas were on average 0.33 eV too low (21%), and its energies to free an H atom 0.48 eV too high (18%). Some of the measured barriers count from H₂ dissolved in the oxide, which could move that first error by 0.1 eV (6%) either way. Those are all in Si, SiGe, SiC or SiO₂, and no other material's, passivant's or step's energy was checked. r²SCAN's anharmonic X–H stretches were on average 2.6% from 12 measured ones, some of them on free surfaces. That failed our check, as it did no better between like cases than predicting no change. Against 10 measured levels of dangling bonds at Si and SiC under SiO₂, HSE06 was 0.58 eV off on average (28% of the gap). That failed our check, as it did no better between like cases than predicting no change. On Si its +1/0 levels were on average 0.31 eV too low (28%), and its 0/−1 levels 0.13 eV too high (12%). On SiC those of a C adatom over a second-layer C, which may not be the measured centre, were 2.01 eV too high (62%). Against 46 measured levels of main-group defects in bulk crystals, placed in the middle of such stacks' channels, HSE06 gave a value for 43, and was 0.13 eV off on average (7% of the gap). That missed our marks, but beat predicting no change between like cases. Against 24 measured levels of transition metals placed likewise, HSE06 was 0.18 eV off on average (13% of the gap). That passed our check. Against 9 measured levels in insulators, which are less surely assigned, HSE06 gave a value for 7, and was 0.54 eV off on average (8% of the insulator's calculated gap), mostly too low. That missed our marks, but beat predicting no change between like cases. Against 36 measured valence offsets at insulators, HSE06 was 0.73 eV off on average (36% of their size), mostly too low. That missed our marks, but beat predicting no change between like cases. HSE06's isotropic hyperfine couplings were a median of 22% from 9 measured ones. That missed our marks, but beat predicting no change between like cases. For SiO₂ on strained Si₀.₅Ge₀.₅(001), the HSE06 barrier for electrons from Si₀.₅Ge₀.₅ into amorphous SiO₂, as a mean over its interfaces, is 0.70 eV (23%) under one laboratory's measurement. On SiO₂ on strained Si₀.₅Ge₀.₅(001): The disorder of so small a cell leaves a built-in field of about 0.5 V/nm in the film, in HSE06, which shifts its levels with depth."], "members": [{"member": "B in place of the Si", "note": "At mid-gap HSE06 has the charge −1 when bare, and 0 with the passivant.", "HSE06": 0.06, "HISS": 0.08, "r²SCAN": 0.09}, {"member": "Cl", "note": "At mid-gap HSE06 has the charge −1 when bare, and 0 with the passivant. The stack was built round an H atom at this site, so a larger passivant may have less room than one that was there as the insulator grew.", "HSE06": -2.43, "HISS": -2.65, "r²SCAN": -2.54}, {"member": "F", "note": "At mid-gap HSE06 has the charge −1 when bare, and 0 with the passivant. The stack was built round an H atom at this site, so a larger passivant may have less room than one that was there as the insulator grew. In HSE06's charge −1 the passivant has left the defect's own atoms, and bonds to Si97. In HSE06's charge −2 the passivant has left the defect's own atoms, and bonds to Si97. With the passivant: In HSE06's charge −1 and −2 every held start rebonded, so that the defect left the site at which it was made, or spread into the glass. A level to a charge that stayed includes that rearrangement, which needn't be undone when the carrier returns. With the passivant: In HSE06's charge −1 and −2 the defect's rebonding has left Si102 short of a bond, about 5 Å away and 1.1 Å into the Si₀.₅Ge₀.₅ from interface 1, strained Si₀.₅Ge₀.₅(001) under SiO₂. A carrier on such an atom counts as staying at the defect, but the place given and the model of the images don't follow it there. ", "HSE06": -4.77, "HISS": -5.08, "r²SCAN": -4.78}, {"member": "H", "note": "At mid-gap HSE06 has the charge −1 when bare, and 0 with the passivant.", "HISS": -1.23}, {"member": "N in place of the Si", "note": "At mid-gap HSE06 has the charge −1 when bare, and 0 with the passivant.", "HSE06": -1.54, "HISS": -1.55, "r²SCAN": -1.57}, {"member": "NH₂", "note": "At mid-gap HSE06 has the charge −1 when bare, and 0 with the passivant. The stack was built round an H atom at this site, so a larger passivant may have less room than one that was there as the insulator grew.", "HSE06": -2.14, "HISS": -2.44, "r²SCAN": -2.11}, {"member": "OH", "note": "At mid-gap HSE06 has the charge −1 when bare, and 0 with the passivant. The stack was built round an H atom at this site, so a larger passivant may have less room than one that was there as the insulator grew. With the passivant: In HSE06 these atoms have left their sites in the clean stack, by up to 2.8 Å: in charge 0, O107. The energies and levels of such a charge include that rearrangement.", "HSE06": -4.38, "HISS": -4.75, "r²SCAN": -4.37}, {"member": "P in place of the Si", "note": "At mid-gap HSE06 has the charge −1 when bare, and 0 with the passivant.", "HSE06": -1.52, "HISS": -1.6, "r²SCAN": -1.41}, {"member": "SH", "note": "At mid-gap HSE06 has the charge −1 when bare, and 0 with the passivant. The stack was built round an H atom at this site, so a larger passivant may have less room than one that was there as the insulator grew.", "HSE06": -1.45, "HISS": -1.7, "r²SCAN": -1.44}]}, {"quantity": "the level 0/−1 with the passivant, in eV over the valence edge of Si₀.₅Ge₀.₅", "methods_and_checks": ["Plane-wave PAW DFT, with waves that fade out about a cutoff of 510 eV and end at 561, the one k-point (¼, ¼, ¼) and 0.01 eV of Gaussian smearing. The meta-GGA r²SCAN and the screened hybrid HSE06 each relaxed all the atoms, at a fixed lattice. The learned potential PET-MAD proposed the forms. Each defect is in its lowest held charge, and a group such as OH is whole unless a note says otherwise. A layer's band edges are calculated apart, in the same functional on a k-mesh, and lined up by the potential at its inner atoms. They are the bulk material's, and lack a thin layer's confinement, though a monolayer's are those of the lone sheet. A crystal's have r²SCAN's shift from spin–orbit coupling, which nothing else has, and a glass's lie in the tails of its bands. Against 10 measured activation energies of H₂'s reaction with dangling bonds and of the H's loss, with zero-point terms, HSE06 was 0.35 eV off on average (16% of their size). That missed our marks, but beat predicting no change between like cases. The others' mean misses were: HISS 0.36 eV (17%), r²SCAN 0.39 eV (18%). At the Si and Ge of a channel, its barriers counted from H₂ in the gas were on average 0.33 eV too low (21%), and its energies to free an H atom 0.48 eV too high (18%). Some of the measured barriers count from H₂ dissolved in the oxide, which could move that first error by 0.1 eV (6%) either way. Those are all in Si, SiGe, SiC or SiO₂, and no other material's, passivant's or step's energy was checked. r²SCAN's anharmonic X–H stretches were on average 2.6% from 12 measured ones, some of them on free surfaces. That failed our check, as it did no better between like cases than predicting no change. Against 10 measured levels of dangling bonds at Si and SiC under SiO₂, HSE06 was 0.58 eV off on average (28% of the gap). That failed our check, as it did no better between like cases than predicting no change. On Si its +1/0 levels were on average 0.31 eV too low (28%), and its 0/−1 levels 0.13 eV too high (12%). On SiC those of a C adatom over a second-layer C, which may not be the measured centre, were 2.01 eV too high (62%). Against 46 measured levels of main-group defects in bulk crystals, placed in the middle of such stacks' channels, HSE06 gave a value for 43, and was 0.13 eV off on average (7% of the gap). That missed our marks, but beat predicting no change between like cases. Against 24 measured levels of transition metals placed likewise, HSE06 was 0.18 eV off on average (13% of the gap). That passed our check. Against 9 measured levels in insulators, which are less surely assigned, HSE06 gave a value for 7, and was 0.54 eV off on average (8% of the insulator's calculated gap), mostly too low. That missed our marks, but beat predicting no change between like cases. Against 36 measured valence offsets at insulators, HSE06 was 0.73 eV off on average (36% of their size), mostly too low. That missed our marks, but beat predicting no change between like cases. HSE06's isotropic hyperfine couplings were a median of 22% from 9 measured ones. That missed our marks, but beat predicting no change between like cases. For SiO₂ on strained Si₀.₅Ge₀.₅(001), the HSE06 barrier for electrons from Si₀.₅Ge₀.₅ into amorphous SiO₂, as a mean over its interfaces, is 0.70 eV (23%) under one laboratory's measurement. On SiO₂ on strained Si₀.₅Ge₀.₅(001): The disorder of so small a cell leaves a built-in field of about 0.5 V/nm in the film, in HSE06, which shifts its levels with depth."], "members": [{"member": "B in place of the Si", "HSE06": 0.64, "HISS": 0.85, "TASK": 0.46, "r²SCAN": 0.37}, {"member": "F", "note": "In HSE06 these two charges are never the lowest together. The stack was built round an H atom at this site, so a larger passivant may have less room than one that was there as the insulator grew. In HSE06's charge −1 the passivant has left the defect's own atoms, and bonds to Si97. In HSE06's charge −2 the passivant has left the defect's own atoms, and bonds to Si97. With the passivant: In HSE06's charge −1 and −2 every held start rebonded, so that the defect left the site at which it was made, or spread into the glass. A level to a charge that stayed includes that rearrangement, which needn't be undone when the carrier returns. With the passivant: In HSE06's charge −1 and −2 the defect's rebonding has left Si102 short of a bond, about 5 Å away and 1.1 Å into the Si₀.₅Ge₀.₅ from interface 1, strained Si₀.₅Ge₀.₅(001) under SiO₂. A carrier on such an atom counts as staying at the defect, but the place given and the model of the images don't follow it there. ", "HSE06": 2.3, "HISS": 2.63, "TASK": 2.25, "r²SCAN": 1.91}, {"member": "N in place of the Si", "note": "In HSE06 these two charges are never the lowest together.", "HSE06": 1.36, "HISS": 1.59, "r²SCAN": 1.02}]}, {"quantity": "the binding energy against the free atoms or radicals, in eV, with the Fermi level at mid-gap in Si₀.₅Ge₀.₅", "methods_and_checks": ["Plane-wave PAW DFT, with waves that fade out about a cutoff of 510 eV and end at 561, the one k-point (¼, ¼, ¼) and 0.01 eV of Gaussian smearing. The meta-GGA r²SCAN and the screened hybrid HSE06 each relaxed all the atoms, at a fixed lattice. The learned potential PET-MAD proposed the forms. Each defect is in its lowest held charge, and a group such as OH is whole unless a note says otherwise. A layer's band edges are calculated apart, in the same functional on a k-mesh, and lined up by the potential at its inner atoms. They are the bulk material's, and lack a thin layer's confinement, though a monolayer's are those of the lone sheet. A crystal's have r²SCAN's shift from spin–orbit coupling, which nothing else has, and a glass's lie in the tails of its bands. Against 10 measured activation energies of H₂'s reaction with dangling bonds and of the H's loss, with zero-point terms, HSE06 was 0.35 eV off on average (16% of their size). That missed our marks, but beat predicting no change between like cases. The others' mean misses were: HISS 0.36 eV (17%), r²SCAN 0.39 eV (18%). At the Si and Ge of a channel, its barriers counted from H₂ in the gas were on average 0.33 eV too low (21%), and its energies to free an H atom 0.48 eV too high (18%). Some of the measured barriers count from H₂ dissolved in the oxide, which could move that first error by 0.1 eV (6%) either way. Those are all in Si, SiGe, SiC or SiO₂, and no other material's, passivant's or step's energy was checked. r²SCAN's anharmonic X–H stretches were on average 2.6% from 12 measured ones, some of them on free surfaces. That failed our check, as it did no better between like cases than predicting no change. Against 10 measured levels of dangling bonds at Si and SiC under SiO₂, HSE06 was 0.58 eV off on average (28% of the gap). That failed our check, as it did no better between like cases than predicting no change. On Si its +1/0 levels were on average 0.31 eV too low (28%), and its 0/−1 levels 0.13 eV too high (12%). On SiC those of a C adatom over a second-layer C, which may not be the measured centre, were 2.01 eV too high (62%). Against 46 measured levels of main-group defects in bulk crystals, placed in the middle of such stacks' channels, HSE06 gave a value for 43, and was 0.13 eV off on average (7% of the gap). That missed our marks, but beat predicting no change between like cases. Against 24 measured levels of transition metals placed likewise, HSE06 was 0.18 eV off on average (13% of the gap). That passed our check. Against 9 measured levels in insulators, which are less surely assigned, HSE06 gave a value for 7, and was 0.54 eV off on average (8% of the insulator's calculated gap), mostly too low. That missed our marks, but beat predicting no change between like cases. Against 36 measured valence offsets at insulators, HSE06 was 0.73 eV off on average (36% of their size), mostly too low. That missed our marks, but beat predicting no change between like cases. HSE06's isotropic hyperfine couplings were a median of 22% from 9 measured ones. That missed our marks, but beat predicting no change between like cases. For SiO₂ on strained Si₀.₅Ge₀.₅(001), the HSE06 barrier for electrons from Si₀.₅Ge₀.₅ into amorphous SiO₂, as a mean over its interfaces, is 0.70 eV (23%) under one laboratory's measurement. On SiO₂ on strained Si₀.₅Ge₀.₅(001): The disorder of so small a cell leaves a built-in field of about 0.5 V/nm in the film, in HSE06, which shifts its levels with depth."], "members": [{"member": "Cl", "note": "At mid-gap HSE06 has the charge −1 when bare, and 0 with the passivant. The stack was built round an H atom at this site, so a larger passivant may have less room than one that was there as the insulator grew.", "HSE06": 3.74, "HISS": 3.86, "r²SCAN": 3.84}, {"member": "F", "note": "At mid-gap HSE06 has the charge −1 when bare, and 0 with the passivant. The stack was built round an H atom at this site, so a larger passivant may have less room than one that was there as the insulator grew. In HSE06's charge −1 the passivant has left the defect's own atoms, and bonds to Si97. In HSE06's charge −2 the passivant has left the defect's own atoms, and bonds to Si97. With the passivant: In HSE06's charge −1 and −2 every held start rebonded, so that the defect left the site at which it was made, or spread into the glass. A level to a charge that stayed includes that rearrangement, which needn't be undone when the carrier returns. With the passivant: In HSE06's charge −1 and −2 the defect's rebonding has left Si102 short of a bond, about 5 Å away and 1.1 Å into the Si₀.₅Ge₀.₅ from interface 1, strained Si₀.₅Ge₀.₅(001) under SiO₂. A carrier on such an atom counts as staying at the defect, but the place given and the model of the images don't follow it there. ", "HSE06": 5.55, "HISS": 5.73, "r²SCAN": 5.64}, {"member": "H", "note": "At mid-gap HSE06 has the charge −1 when bare, and 0 with the passivant.", "HSE06": 3.36, "HISS": 3.49, "r²SCAN": 3.31}, {"member": "NH₂", "note": "At mid-gap HSE06 has the charge −1 when bare, and 0 with the passivant. The stack was built round an H atom at this site, so a larger passivant may have less room than one that was there as the insulator grew.", "HSE06": 3.62, "HISS": 3.79, "r²SCAN": 3.59}, {"member": "OH", "note": "At mid-gap HSE06 has the charge −1 when bare, and 0 with the passivant. The stack was built round an H atom at this site, so a larger passivant may have less room than one that was there as the insulator grew. With the passivant: In HSE06 these atoms have left their sites in the clean stack, by up to 2.8 Å: in charge 0, O107. The energies and levels of such a charge include that rearrangement.", "HSE06": 4.77, "HISS": 4.98, "r²SCAN": 4.82}, {"member": "SH", "note": "At mid-gap HSE06 has the charge −1 when bare, and 0 with the passivant. The stack was built round an H atom at this site, so a larger passivant may have less room than one that was there as the insulator grew.", "HSE06": 2.79, "HISS": 2.93, "r²SCAN": 2.88}], "agreement": {"margin": 0.05, "all methods": {"on_each_member's_sign": {"agree": 6, "disagree": 0}, "on_each_pair's_order": {"agree": 15, "disagree": 0}}, "HISS against HSE06": {"on_each_member's_sign": {"agree": 6, "disagree": 0}, "on_each_pair's_order": {"agree": 15, "disagree": 0}, "mean_difference": 0.158, "mean_absolute_difference_as_percent_of_the_mean_size": 4.0, "mean_absolute_difference_in_changes_between_members_as_percent_of_their_mean_size": 3.5}, "r²SCAN against HSE06": {"on_each_member's_sign": {"agree": 6, "disagree": 0}, "on_each_pair's_order": {"agree": 15, "disagree": 0}, "mean_difference": 0.0417, "mean_absolute_difference_as_percent_of_the_mean_size": 1.7, "mean_absolute_difference_in_changes_between_members_as_percent_of_their_mean_size": 6.3}}}, {"quantity": "the level 0/−2 with the passivant, in eV over the valence edge of Si₀.₅Ge₀.₅", "methods_and_checks": ["Plane-wave PAW DFT, with waves that fade out about a cutoff of 510 eV and end at 561, the one k-point (¼, ¼, ¼) and 0.01 eV of Gaussian smearing. The meta-GGA r²SCAN and the screened hybrid HSE06 each relaxed all the atoms, at a fixed lattice. The learned potential PET-MAD proposed the forms. Each defect is in its lowest held charge, and a group such as OH is whole unless a note says otherwise. A layer's band edges are calculated apart, in the same functional on a k-mesh, and lined up by the potential at its inner atoms. They are the bulk material's, and lack a thin layer's confinement, though a monolayer's are those of the lone sheet. A crystal's have r²SCAN's shift from spin–orbit coupling, which nothing else has, and a glass's lie in the tails of its bands. Against 10 measured activation energies of H₂'s reaction with dangling bonds and of the H's loss, with zero-point terms, HSE06 was 0.35 eV off on average (16% of their size). That missed our marks, but beat predicting no change between like cases. The others' mean misses were: HISS 0.36 eV (17%), r²SCAN 0.39 eV (18%). At the Si and Ge of a channel, its barriers counted from H₂ in the gas were on average 0.33 eV too low (21%), and its energies to free an H atom 0.48 eV too high (18%). Some of the measured barriers count from H₂ dissolved in the oxide, which could move that first error by 0.1 eV (6%) either way. Those are all in Si, SiGe, SiC or SiO₂, and no other material's, passivant's or step's energy was checked. r²SCAN's anharmonic X–H stretches were on average 2.6% from 12 measured ones, some of them on free surfaces. That failed our check, as it did no better between like cases than predicting no change. Against 10 measured levels of dangling bonds at Si and SiC under SiO₂, HSE06 was 0.58 eV off on average (28% of the gap). That failed our check, as it did no better between like cases than predicting no change. On Si its +1/0 levels were on average 0.31 eV too low (28%), and its 0/−1 levels 0.13 eV too high (12%). On SiC those of a C adatom over a second-layer C, which may not be the measured centre, were 2.01 eV too high (62%). Against 46 measured levels of main-group defects in bulk crystals, placed in the middle of such stacks' channels, HSE06 gave a value for 43, and was 0.13 eV off on average (7% of the gap). That missed our marks, but beat predicting no change between like cases. Against 24 measured levels of transition metals placed likewise, HSE06 was 0.18 eV off on average (13% of the gap). That passed our check. Against 9 measured levels in insulators, which are less surely assigned, HSE06 gave a value for 7, and was 0.54 eV off on average (8% of the insulator's calculated gap), mostly too low. That missed our marks, but beat predicting no change between like cases. Against 36 measured valence offsets at insulators, HSE06 was 0.73 eV off on average (36% of their size), mostly too low. That missed our marks, but beat predicting no change between like cases. HSE06's isotropic hyperfine couplings were a median of 22% from 9 measured ones. That missed our marks, but beat predicting no change between like cases. For SiO₂ on strained Si₀.₅Ge₀.₅(001), the HSE06 barrier for electrons from Si₀.₅Ge₀.₅ into amorphous SiO₂, as a mean over its interfaces, is 0.70 eV (23%) under one laboratory's measurement. On SiO₂ on strained Si₀.₅Ge₀.₅(001): The disorder of so small a cell leaves a built-in field of about 0.5 V/nm in the film, in HSE06, which shifts its levels with depth."], "members": [{"member": "F", "note": "The stack was built round an H atom at this site, so a larger passivant may have less room than one that was there as the insulator grew. In HSE06's charge −1 the passivant has left the defect's own atoms, and bonds to Si97. In HSE06's charge −2 the passivant has left the defect's own atoms, and bonds to Si97. With the passivant: In HSE06's charge −1 and −2 every held start rebonded, so that the defect left the site at which it was made, or spread into the glass. A level to a charge that stayed includes that rearrangement, which needn't be undone when the carrier returns. With the passivant: In HSE06's charge −1 and −2 the defect's rebonding has left Si102 short of a bond, about 5 Å away and 1.1 Å into the Si₀.₅Ge₀.₅ from interface 1, strained Si₀.₅Ge₀.₅(001) under SiO₂. A carrier on such an atom counts as staying at the defect, but the place given and the model of the images don't follow it there. ", "HSE06": 1.64, "HISS": 1.98, "TASK": 1.59, "r²SCAN": 1.25}, {"member": "N in place of the Si", "HSE06": 1.23, "HISS": 1.47, "TASK": 1.0}]}, {"quantity": "the level −1/−2 with the passivant, in eV over the valence edge of Si₀.₅Ge₀.₅", "methods_and_checks": ["Plane-wave PAW DFT, with waves that fade out about a cutoff of 510 eV and end at 561, the one k-point (¼, ¼, ¼) and 0.01 eV of Gaussian smearing. The meta-GGA r²SCAN and the screened hybrid HSE06 each relaxed all the atoms, at a fixed lattice. The learned potential PET-MAD proposed the forms. Each defect is in its lowest held charge, and a group such as OH is whole unless a note says otherwise. A layer's band edges are calculated apart, in the same functional on a k-mesh, and lined up by the potential at its inner atoms. They are the bulk material's, and lack a thin layer's confinement, though a monolayer's are those of the lone sheet. A crystal's have r²SCAN's shift from spin–orbit coupling, which nothing else has, and a glass's lie in the tails of its bands. Against 10 measured activation energies of H₂'s reaction with dangling bonds and of the H's loss, with zero-point terms, HSE06 was 0.35 eV off on average (16% of their size). That missed our marks, but beat predicting no change between like cases. The others' mean misses were: HISS 0.36 eV (17%), r²SCAN 0.39 eV (18%). At the Si and Ge of a channel, its barriers counted from H₂ in the gas were on average 0.33 eV too low (21%), and its energies to free an H atom 0.48 eV too high (18%). Some of the measured barriers count from H₂ dissolved in the oxide, which could move that first error by 0.1 eV (6%) either way. Those are all in Si, SiGe, SiC or SiO₂, and no other material's, passivant's or step's energy was checked. r²SCAN's anharmonic X–H stretches were on average 2.6% from 12 measured ones, some of them on free surfaces. That failed our check, as it did no better between like cases than predicting no change. Against 10 measured levels of dangling bonds at Si and SiC under SiO₂, HSE06 was 0.58 eV off on average (28% of the gap). That failed our check, as it did no better between like cases than predicting no change. On Si its +1/0 levels were on average 0.31 eV too low (28%), and its 0/−1 levels 0.13 eV too high (12%). On SiC those of a C adatom over a second-layer C, which may not be the measured centre, were 2.01 eV too high (62%). Against 46 measured levels of main-group defects in bulk crystals, placed in the middle of such stacks' channels, HSE06 gave a value for 43, and was 0.13 eV off on average (7% of the gap). That missed our marks, but beat predicting no change between like cases. Against 24 measured levels of transition metals placed likewise, HSE06 was 0.18 eV off on average (13% of the gap). That passed our check. Against 9 measured levels in insulators, which are less surely assigned, HSE06 gave a value for 7, and was 0.54 eV off on average (8% of the insulator's calculated gap), mostly too low. That missed our marks, but beat predicting no change between like cases. Against 36 measured valence offsets at insulators, HSE06 was 0.73 eV off on average (36% of their size), mostly too low. That missed our marks, but beat predicting no change between like cases. HSE06's isotropic hyperfine couplings were a median of 22% from 9 measured ones. That missed our marks, but beat predicting no change between like cases. For SiO₂ on strained Si₀.₅Ge₀.₅(001), the HSE06 barrier for electrons from Si₀.₅Ge₀.₅ into amorphous SiO₂, as a mean over its interfaces, is 0.70 eV (23%) under one laboratory's measurement. On SiO₂ on strained Si₀.₅Ge₀.₅(001): The disorder of so small a cell leaves a built-in field of about 0.5 V/nm in the film, in HSE06, which shifts its levels with depth."], "members": [{"member": "F", "note": "In HSE06 these two charges are never the lowest together. The stack was built round an H atom at this site, so a larger passivant may have less room than one that was there as the insulator grew. In HSE06's charge −1 the passivant has left the defect's own atoms, and bonds to Si97. In HSE06's charge −2 the passivant has left the defect's own atoms, and bonds to Si97. With the passivant: In HSE06's charge −1 and −2 every held start rebonded, so that the defect left the site at which it was made, or spread into the glass. A level to a charge that stayed includes that rearrangement, which needn't be undone when the carrier returns. With the passivant: In HSE06's charge −1 and −2 the defect's rebonding has left Si102 short of a bond, about 5 Å away and 1.1 Å into the Si₀.₅Ge₀.₅ from interface 1, strained Si₀.₅Ge₀.₅(001) under SiO₂. A carrier on such an atom counts as staying at the defect, but the place given and the model of the images don't follow it there. "}, {"member": "N in place of the Si", "note": "In HSE06 these two charges are never the lowest together.", "HSE06": 1.1, "HISS": 1.35, "TASK": 0.91}]}]}